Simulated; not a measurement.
{"formula": "In2Ge2O7", "space_group": "Fd-3m", "property": "infrared spectrum", "method": {"name": "r²SCAN, from the harmonic vibrations at Γ and the Born charges", "program": "dft", "known_error": "In our tests of r²SCAN on 200 measured infrared and Raman lines of 41 crystals, half of the frequencies were within 1.6% and nine in ten within 7%, soft ones worst, but no intensity was compared with a measurement."}, "notes": ["By symmetry, the optical modes are A1g + Eg + 4T2g, seen in Raman spectra alone; 7T1u, seen in infrared spectra alone; and 3A2u + 3Eu + 2T1g + 4T2u, seen in neither.", "The lines are at their harmonic, transverse frequencies. Stability away from Γ wasn't calculated. Only some are described one by one, mostly the strongest. Intensities are areas, averaged over directions and for a mole of the formula as it's written. A relative one has the largest as 100, and is null where symmetry forbids the line. Only the main shares of the kinetic energy are given. A line with no motion named may still stretch bonds.", "The remaining notes are on the crystal's structure and ground state.", "The gap of an oxide of Zn, Cd, In or tetravalent Sn in r²SCAN is often half the real one."], "values": {"infrared_active_lines": 7, "strongest_line_cm-1": 421, "its_intensity_km_per_mol": 4577, "total_intensity_km_per_mol": 8416, "highest_polar_longitudinal_frequency_cm-1": 743, "lines": [{"frequency_cm-1": 52, "symmetry": "T2u", "relative_intensity": null, "raman_active": false, "kinetic_energy": "In 100%"}, {"frequency_cm-1": 118, "symmetry": "T1u", "relative_intensity": 16, "raman_active": false, "kinetic_energy": "In 54%, Ge 31%, O 15%"}, {"frequency_cm-1": 265, "symmetry": "T1u", "relative_intensity": 27, "raman_active": false, "kinetic_energy": "Ge 60%, O 38%"}, {"frequency_cm-1": 391, "symmetry": "T1u", "relative_intensity": 14, "raman_active": false, "kinetic_energy": "O 92%"}, {"frequency_cm-1": 421, "symmetry": "T1u", "relative_intensity": 100, "raman_active": false, "kinetic_energy": "Ge 54%, O 39%", "motion": "stretches Ge–O"}, {"frequency_cm-1": 673, "symmetry": "T1u", "relative_intensity": 25, "raman_active": false, "kinetic_energy": "O 95%", "motion": "stretches Ge–O"}, {"frequency_cm-1": 818, "symmetry": "T2g", "relative_intensity": null, "raman_active": true, "kinetic_energy": "O 100%", "motion": "stretches Ge–O"}], "all_absorbing_lines_cm-1": [118, 159, 265, 391, 421, 544, 673], "their_relative_intensities": [16, 1, 27, 14, 100, 0, 25]}, "structure": {"origin_choice": 2, "cell": {"a": 9.738}, "sites": [["In", "16c", 0, 0, 0], ["Ge", "16d", 0.5, 0.5, 0.5], ["O", "8a", 0.125, 0.125, 0.125], ["O", "48f", 0.4214, 0.125, 0.125]], "relaxed_in": "r²SCAN", "starting_structure": "a calculated one from the Materials Project"}, "ground_state": {"method": "r²SCAN", "program": "dft", "energy_above_hull_meV_per_atom": 0, "magnetic_order": "none"}, "notes_on_the_results": {"notes": ["The Born charges, as means over directions and each element's atoms, are 3.58 for In, 4.14 for Ge and −2.21 for O. A flat surface's strongest phonon polariton, at which the permittivity is −1, lies at 721 cm⁻¹."]}, "run_times": {"this_property": ["r²SCAN DFPT Γ-point phonons, permittivity and Born charges with their ground state (22 atoms, 4×4×4 k-mesh, 6×6×6 k-mesh for the field's response in a reduced basis): 4.8 min on 16 vCPUs (AMD EPYC)."]}}